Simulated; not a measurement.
{"formula": "Ag5Au6Sn", "space_group": "Immm", "property": "Bader charges", "method": {"name": "r²SCAN, with Bader's analysis of the density", "program": "our DFT code", "known_error": "In our tests on over 100 crystals, our DFT code's and VASP's mean charges of an element differed by 0.01 e in the median, and by about 0.3 e at most, in perchlorates, where our DFT code's match a calculation with all the electrons."}, "notes": ["Sites are numbered by element in the order of the structure's list, and are given only where an element's atoms differ by 0.05 e or more.", "A Bader charge is not an oxidation state: in a salt it's usually smaller, and in an alloy it also counts how the atoms share the space.", "Our own script averages the atoms' charges, and gives any maximum of the density on a bond between two like atoms of a non-metal or metalloid to those atoms.", "Electrons between the atoms, as in an electride, count as an atom's unless the density has a maximum there.", "The values leave out spin–orbit coupling."], "values": {"mean_charges_e": {"Ag": 0.2, "Au": -0.29, "Sn": 0.75}, "charges_of_unlike_sites_e": {"Au1": -0.33, "Au2": -0.27}, "mean_basin_volumes_Å3": {"Ag": 16.0, "Au": 19.5, "Sn": 17.4}}, "structure": {"cell": {"a": 4.186, "b": 8.151, "c": 12.56}, "sites": [["Ag", "2a", 0, 0, 0], ["Ag", "4i", 0, 0, 0.3265], ["Ag", "4j", 0.5, 0, 0.1634], ["Au", "4h", 0, 0.2502, 0.5], ["Au", "8l", 0, 0.2505, 0.1679], ["Sn", "2d", 0.5, 0, 0.5]], "relaxed_in": "r²SCAN", "starting_structure": "a calculated one from the Alexandria database"}, "ground_state": {"method": "r²SCAN", "program": "our DFT code", "energy_above_hull_meV_per_atom": 32, "magnetic_order": "none"}, "run_times": {"this_property": ["Our DFT code, r²SCAN single point with Bader charges (12 atoms, 384 k-points): 69 s on 4 vCPUs (Intel Xeon)."]}}